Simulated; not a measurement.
{"formula": "Sr4Mn2O7", "space_group": "P2_1/c", "property": "altermagnetism and spin splitting", "method": {"name": "r²SCAN+U (U = 1.7 eV on Mn)", "program": "dft", "known_error": "Its classing of a given order agreed with a second analysis for all 137 antiferromagnets in our tests, so it is as sure as the calculated order and structure."}, "notes": ["The remaining notes are on the crystal's structure and ground state.", "In our tests on oxides, the gap in r²SCAN with a U missed measured ones by 0.5 eV on average, and was about as often too wide as too narrow.", "r²SCAN+U can choose the wrong magnetic order, or give one to a crystal that really has none."], "structure": {"cell": {"a": 6.836, "b": 5.463, "c": 10.727, "beta": 113.2}, "sites": [["Sr", "4e", 0.2937, 0.2263, 0.205], ["Sr", "4e", 0.2945, 0.7357, 0.4433], ["Mn", "4e", 0.0008, 0.2538, 0.8775], ["O", "2a", 0, 0, 0], ["O", "4e", 0.0025, 0.5247, 0.7734], ["O", "4e", 0.3105, 0.7243, 0.1899], ["O", "4e", 0.3118, 0.2354, 0.465]], "relaxed_in": "r²SCAN+U (U = 1.7 eV on Mn)", "starting_structure": "a guess, made by putting other elements into another crystal's structure, and relaxing or resizing it with learned potentials"}, "values": {"is_altermagnet": false, "largest_spin_moment_within_a_sphere_μB": 3.16, "best_other_order_less_best_altermagnet_meV_per_magnetic_atom": -97}, "ground_state": {"method": "r²SCAN+U", "program": "dft", "energy_above_hull_meV_per_atom": 0, "magnetic_order": "antiferromagnetic"}, "notes_on_the_results": {"notes": ["In the calculated order, spins are opposed in all of the Mn–Mn pairs at 3.76 Å and in all at 3.82 Å. The real crystal's pattern can be another.", "It isn't an altermagnet, since an inversion takes one spin's atoms to the other's, which makes the two spins' bands the same at every k-point. Of the orders that were searched, the best altermagnet lies 97 meV per Mn higher. That compares the best order of each sort on the structure and k-points of the search's rougher runs, and so leaves out what each gains by relaxing."]}}